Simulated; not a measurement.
{"formula": "SiC", "space_group": "F-43m", "property": "point defect", "of": {"defect": "Cu on Si's site"}, "method": {"name": "r²SCAN supercell at one k-point, searched from several starting structures in PBEsol, corrected for its size, and set against HSE06's band edges, with the energies of the states that are stable or nearly so from a larger supercell of 144 atoms", "program": "VASP 6.6.1, with our DFT code for the band edges and the permittivity, and pydefect 0.10.1 for the correction", "known_error": "Twenty-nine levels of Ti to Cu, nearly all in tetrahedral semiconductors, were 0.2 eV from measured ones on average, but both in gaps of over 3.5 eV were 0.8 too high; formation energies were 0.5 eV off for Schottky and Frenkel pairs, nearly all in halides, and a like calculation of neutral oxygen vacancies was 0.8 eV off; those tests had no larger supercell. This method failed a later check on 3d metals on a host atom's site, though it would have passed without the cases in Ge. It missed 8 of 35 measured levels, and we allowed at most a fifth. With each missed one put at a band edge, it was off by 19% of the gap on average, and a guess of mid-gap by 23%. That leaves out 10 more, which it hadn't been run for. Of the 19 in hosts other than Ge it missed 1, and was off by 10%, against that guess's 24%."}, "notes": ["The remaining notes are on the crystal's structure and ground state.", "The gap in r²SCAN is typically 20 to 30% too narrow, by our tests."], "caution": "Some of these results are doubtful; see the notes after them.", "structure": {"cell": {"a": 4.356}, "sites": [["Si", "4a", 0, 0, 0], ["C", "4c", 0.25, 0.25, 0.25]], "relaxed_in": "r²SCAN", "starting_structure": "a measured one from the Crystallography Open Database"}, "values": {"host_band_gap_eV": 2.23, "stable_charges": [1, 0, -1, -2], "transition_levels": [{"charges": "+1/0", "above_valence_band_eV": 0.29, "below_conduction_band_eV": 1.94}, {"charges": "0/-1", "above_valence_band_eV": 1.59, "below_conduction_band_eV": 0.64}, {"charges": "-1/-2", "above_valence_band_eV": 2.21, "below_conduction_band_eV": 0.02}], "formation_energy_with_fermi_level_at_valence_band_top_eV": {"+1": 4.35, "0": 4.64, "-1": 6.24, "-2": 8.45, "-3": 11.4}, "formation_energy_with_fermi_level_in_mid_gap_eV": 4.64, "growth_for_these_energies": {"favours_the_defect": "most", "chemical_potentials_from_elements_at_0_K_eV": {"Cu": 0.0, "Si": -0.6}, "in_equilibrium_with": ["elemental C", "elemental Cu"]}, "unpaired_electrons": {"+1": 0, "0": 3, "-1": 2, "-2": 1}, "capture_of_a_carrier": {"charge_before": -1, "captures": "hole", "zero_phonon_line_eV": 1.59, "relaxation_energy_eV": 0.23, "mean_phonon_energy_meV": 77, "huang_rhys_factor": 3.0, "classical_barrier_to_nonradiative_capture_eV": 2.0, "emission_peak_if_radiative_eV": 1.36, "emission_width_at_300_K_eV": 0.33}}, "ground_state": {"method": "r²SCAN", "program": "our DFT code", "energy_above_hull_meV_per_atom": 0, "magnetic_order": "none"}, "notes_on_the_results": {"notes": ["Charges from +3 to −3 were calculated, in a supercell of 72 atoms whose images lie 9.7 Å apart. There, at one mean-value k-point, away from Γ, VASP relaxed 21 defect structures with PBEsol, and then, with r²SCAN, the best at each charge that the defect held. A relaxation stops, often at its first step in the second functional, once it is predicted to gain under 4 meV more in the first or 8 meV in the second, and that gain is counted. One that runs out of steps may have up to 50 meV left. The size correction (after Kumagai and Oba) uses a static permittivity of 9.8.", "Aligned by the mean electrostatic potential, HSE06's valence-band top lies 0.50 eV below r²SCAN's, and its conduction-band bottom 0.01 eV above r²SCAN's, whose gap is 1.72 eV with the supercell's settings. Unless it is said below, a deep level stays put while those edges move, so its depth changes by that edge's shift.", "With r²SCAN, VASP also relaxed the states that are stable or nearly so in a larger supercell, of 144 atoms whose images lie 12.7 Å apart, and corrected them likewise. That changed their energies by −0.05 eV at +1, −0.03 eV at 0, 0.00 eV at −1 and −0.04 eV at −2. The results include those changes, while the structures, the relaxation that follows a capture and any other state's energy are the first cell's. Counting from the valence-band top, the first cell alone gave (+1/0) at 0.27 eV; (0/−1) at 1.56 eV.", "At a charge of −2, with one unpaired electron and 48% of the atoms' spin on one Cu, it has 4 C at 2.02 Å, where Si had 4 C at 1.89 Å. At a charge of −1, with two unpaired electrons and 38% of the atoms' spin on one Cu, it has 4 C at 1.98 to 2.03 Å, where Si had 4 C at 1.89 Å. At a charge of 0, with three unpaired electrons and 33% of the atoms' spin on one Cu, it has 4 C at 1.99 Å, where Si had 4 C at 1.89 Å. At a charge of +1, it has 4 C at 1.96 to 1.99 Å, where Si had 4 C at 1.89 Å.", "At a charge of −1 the defect can capture a hole from the valence-band top, which frees 1.59 eV. The atoms then move, by 0.7 amu^½ Å in mass-weighted distance, and give 0.23 eV to phonons, so the emission peaks at 1.36 eV. Of that relaxation, 0.10 eV is the correction for the cell's size, mostly for the ions' polarisation beyond it. The motion and its forces are only those within the cell. By the forces that set off that motion, the phonons' mean energy is 77 meV, and so the Huang–Rhys factor is 3.0. That makes the band 0.32 eV wide at half its height in the cold, and 0.33 eV at 300 K. The two states' parabolas cross 2.0 eV up, which is the classical barrier to capture without light. Any error in HSE06's gap passes into these energies. Stiff modes rule the phonons' mean energy, so the Huang–Rhys factor is a lower bound. This isn't the light of a transition within Cu's own d or f shells, which wasn't calculated. In our tests in GaN, this method's emission peaks were 0.15 to 0.9 eV too low.", "Where Cu has a partly filled d or f shell, its levels are less sure, since r²SCAN misplaces such a shell. That near the conduction-band bottom, and at so high a charge, (−1/−2) may not lie in the gap at all, given the error of the correction for the cell's size.", "These numbers aren't settled, and are only for information. With the Fermi level at the valence-band top, the formation energy came out at 5.63 eV at a charge of +3 and 5.12 eV at +2.", "The size correction reaches 2.2 eV in the first supercell, so the energy at a charge of −3 is less sure. The level (+1/0) lies inside r²SCAN's own valence band, and would leave the gap if it moved with that edge to HSE06's. Each charge's spin was chosen at a k-point that splits degenerate levels, and in PBEsol unless another came close there, so a higher one may be the true one. Only the nearest neighbours are listed, so longer bonds may be left out.", "The functionals r²SCAN and HSE06 agree that this defect can turn negative (an acceptor level), but not on whether it can also turn positive (a donor level): in r²SCAN it is stable at a charge of +1, 0, −1 and −2; in HSE06 at 0, −1 and −2. A level counts here however deep it is, and needn't dope the crystal. Of the levels that can be compared, (−1/−2) differs most: r²SCAN and HSE06 put it 99% and 89% of the way up their gaps, and differ by 10% of the gap. These results aren't independent: the hybrid starts from r²SCAN's structures and spins and tries no other charge, and r²SCAN takes HSE06's band edges. The defect wasn't calculated in DD-RSH-CAM.", "Across a series of dopants on Si's site in this crystal, r²SCAN, HSE06 and DD-RSH-CAM mostly agree on the trend of the levels that all three give as values. Among 16 dopants, 63 pairs of those levels have the same charges and lie at least 5% of the gap apart in some functional, and all three put 58 of these pairs in the same order. That leaves out any level that one of them doesn't settle, on which they may agree less. On whether a dopant can turn positive, negative, both or neither anywhere in the gap, they agree for 14 of the 20 whose stable charges all three give."]}, "run_times": {"this_property": ["Our DFT code, r²SCAN single point (2 atoms, 432 k-points): 3 s on 4 vCPUs (AMD EPYC).", "Our DFT code, HSE06 single point with band energies (2 atoms, 432 k-points, bands at 1 k-point): 4 s on 16 vCPUs (AMD EPYC).", "Our DFT code, r²SCAN single point with band energies (2 atoms, 10×10×10 k-mesh, bands at 4 k-points): 3 s on 4 vCPUs (AMD EPYC).", "Our DFT code, r²SCAN DFPT Γ-point phonons, permittivity and Born charges with their ground state (2 atoms, 432 k-points, further k-points of its own for the field's response): 5 s on 4 vCPUs (AMD EPYC).", "pydefect, finite-size charge corrections, 29 runs: 2 to 3 s each on 4 vCPUs (AMD EPYC), summing to 63 s.", "Its runs, timed or not, include those on the perfect crystal, and any on an element, but not those behind its hull of competing phases."]}}